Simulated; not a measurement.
{"formula": "Cu2CdGeTe2S2", "space_group": "C2", "property": "point defect", "of": {"defect": "Cu vacancy"}, "method": {"name": "HSE06 supercell at one k-point, with the atoms held where r²SCAN left them after a search in PBEsol, and corrected for its size", "program": "VASP 6.6.1, with our DFT code for the band gap and the permittivities, and pydefect 0.10.1 for the correction"}, "notes": ["A shallow level's depth isn't the hybrid's own, since the model takes its mass and permittivity from the study in r²SCAN.", "The remaining notes are on the crystal's structure and ground state.", "r²SCAN puts Cu's and Ag's filled d levels too high, so such a compound's gap is typically 0.6 to 1.1 eV too narrow, and can close."], "caution": "Some of these results are doubtful; see the notes after them.", "structure": {"cell": {"a": 12.505, "b": 5.831, "c": 5.839, "beta": 116.08}, "sites": [["Cu", "4c", 0.2502, 0, 0.3031], ["Cd", "2a", 0, 0.479, 0], ["Ge", "2b", 0, 0.0397, 0.5], ["Te", "4c", 0.142, 0.7794, 0.8721], ["S", "4c", 0.1306, 0.2427, 0.3984]], "relaxed_in": "r²SCAN", "starting_structure": "a calculated one from the Open Quantum Materials Database"}, "values": {"host_band_gap_eV": 1.04, "stable_charges": [0, -1], "transition_levels": [{"charges": "0/-1", "above_valence_band_eV": 0.04, "below_conduction_band_eV": 1.01, "kind": "shallow acceptor"}]}, "ground_state": {"method": "r²SCAN", "program": "our DFT code", "energy_above_hull_meV_per_atom": 41, "magnetic_order": "none"}, "notes_on_the_results": {"notes": ["Charges from +1 to −1 were calculated, in a supercell of 48 atoms whose images lie 10.8 Å apart. There, at one mean-value k-point, away from Γ, VASP relaxed six defect structures with PBEsol, and then, with r²SCAN, the best at each charge that the defect held. A relaxation stops, often at its first step in the second functional, once it is predicted to gain under 4 meV more in the first or 8 meV in the second, and that gain is counted. One that runs out of steps may have up to 50 meV left. The size correction (after Kumagai and Oba) uses a static permittivity of 12.1 to 13.6 by axis, from our DFT code's perturbation theory with r²SCAN. That functional gives this crystal a direct gap of only 0.41 eV, so the permittivity is a rough one, from a coarse k-mesh that avoids the points of high symmetry.", "VASP then ran HSE06 on two of the defect's structures and on the perfect cell, with the atoms held. Those are the states that were stable in r²SCAN or might become so, and the hybrid hasn't tested any other charge. The valence-band top is the perfect cell's highest level, moved by r²SCAN's step from its k-point to the true top, and the gap of 1.0 eV is HSE06's by our DFT code. These values leave out spin–orbit coupling, which narrows the ground state's gap by 0.05 eV.", "As the Fermi level rises through the gap, the defect's charge goes from 0 to −1. (0/−1) is shallow: no deeper state of its hole was found, and a hydrogen-like model with a calculated band mass of 0.45 free-electron masses binds it by roughly 0.036 eV. No positive state was found to be stable in the gap.", "Counting from the valence-band top, the study from r²SCAN's energies, in the same gap, has (0/−1) shallow, about 0.036 eV from the valence-band top by a hydrogen-like model.", "At a charge of −1, its 2 nearest S (at first 2.29 Å away) move about 0.05 Å outwards, and its 2 nearest Te (at first 2.60 Å away) move about 0.15 Å inwards.", "In HSE06 some of the charge is in a band at a charge of 0, so that state is left out.", "These further numbers aren't settled. A state at a charge of 0 isn't counted, since some of the charge is in a band. If it is counted, then by HSE06's own states, at 0 and −1, (0/−1) lies 0.01 eV above the valence-band top. The energy of so spread a hole depends on the cell. At its one k-point, the perfect crystal's highest filled level lies 0.26 eV below the valence-band top, and the hole gains up to 0.11 eV by exchange with itself."], "on_the_method": {"known_error": "This sort of defect wasn't checked systematically, but donors' levels deeper than 0.1 eV were 0.3 eV from measured ones on average, and anion vacancies' 0.5 eV."}}, "run_times": {"this_property": ["Our DFT code, r²SCAN single point (8 atoms, 48 k-points): 9 s on 4 vCPUs (AMD EPYC).", "Our DFT code, HSE06 single point with band energies (8 atoms, 75 k-points, bands at 1 k-point): 76 s on 16 vCPUs (AMD EPYC).", "Our DFT code, r²SCAN single point with band energies (8 atoms, 5×5×5 k-mesh, bands at 4 k-points): 16 s on 4 vCPUs (AMD EPYC).", "Our DFT code, r²SCAN DFPT permittivity and Born charges with their ground state (8 atoms, 48 k-points): 2.9 min on 16 vCPUs (AMD EPYC).", "Our DFT code, r²SCAN DFPT Γ-point phonons with their ground state (8 atoms, 48 k-points): 14 min on 16 vCPUs (AMD EPYC).", "pydefect, finite-size charge corrections, 6 runs: 2 to 3 s each on 4 vCPUs (AMD EPYC), summing to 14 s.", "Its runs, timed or not, include those on the perfect crystal, and the semilocal search for the defect's structures."]}}